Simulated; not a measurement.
{"formula": "MgBi2", "space_group": "P4/nmm", "property": "orbital make-up of the electronic states", "method": {"name": "r²SCAN+rVV10, with Löwdin's projections of the states", "program": "our DFT code", "known_error": "In our tests on 61 crystals, our DFT code and VASP agreed within 0.05 eV on a centre and 1 point on a share nine times in ten, but another choice of orbitals often changes a share by 10 to 60% of itself, and typically moves a centre by 0.1 eV, or by 0.3 for an early metal's d and 0.7 for a metal's p."}, "notes": ["Our DFT code projects the states on free atoms' orbitals, made orthogonal by Löwdin's method, and our own script averages over energy, so counts and shares are approximate.", "A shell's centre is the mean energy of the middle 80% of its filled states, over all its element's atoms, and its marks are the means around their 10% and 90% points. Its count includes its share of the bonds, so a formally empty shell has one too.", "Energies are from the Fermi level, and states are counted down to −17 eV. A shell may have gaps between its marks, so its centre is a mean and needn't be a level. Weight in a distant band can pull a mark far out, and the centre too.", "Densities of states are of both spins, and are converged to about 5%, except beside narrow peaks and in dips. Those at the Fermi level are averaged over about 0.1 eV, so beside a steep edge they take in its tail.", "The rest of the states lies in shells that aren't named, such as most elements' outer s, or in no orbital, as between the atoms. Most metals' empty p shells aren't projected on, so their neighbours' counts and shares take in part of that weight.", "These states are calculated without spin–orbit coupling, which would split Bi 6p."], "caution": "The crystal's structure or ground state is in some doubt; see the notes after the results.", "values": {"filled_shells": {"Bi 6s": {"electrons_per_atom": 1.9, "centre_eV": -10.9, "lower_mark_eV": -12.4, "upper_mark_eV": -6.7}, "Bi 6p": {"electrons_per_atom": 3.6, "centre_eV": -2.59, "lower_mark_eV": -5.7, "upper_mark_eV": -0.7}}, "states_at_the_fermi_level_per_eV_per_atom": 0.28, "mean_states_per_eV_per_atom_in_ranges_from_the_fermi_level": {"−1.5 to 0 eV": 0.5, "−0.3 to 0 eV": 0.21, "0 to 0.3 eV": 0.36, "0 to 1.5 eV": 0.38}, "shares_at_the_fermi_level_percent": {"Bi 6p": 88, "Bi 6s": 4, "the rest": 9}, "states_at_the_fermi_level_per_eV_per_atom_of_its_element": {"Bi 6s": 0.015, "Bi 6p": 0.36}}, "structure": {"origin_choice": 2, "cell": {"a": 4.585, "c": 8.731}, "sites": [["Mg", "2c", 0.25, 0.25, 0.2355], ["Bi", "2a", 0.75, 0.25, 0], ["Bi", "2c", 0.25, 0.25, 0.5629]], "relaxed_in": "r²SCAN+rVV10", "starting_structure": "a calculated one from the Alexandria database"}, "ground_state": {"method": "r²SCAN+rVV10", "program": "our DFT code", "energy_above_hull_meV_per_atom": 144, "magnetic_order": "none"}, "notes_on_the_results": {"notes": ["Within 1.5 eV of the Fermi level the density of states, per eV and atom and averaged over about 0.1 eV, is highest (0.72) at −1.35 eV. Within 1.5 eV of the Fermi level it is lowest (0.20) at −0.15 eV.", "The remaining notes are on the crystal's structure and ground state.", "Another structure of this formula, one from the Materials Project in space group C2/m, lies 33 meV per atom below the crystal.", "Spin–orbit coupling takes the ground state's density of states at the Fermi level from 0.28 to 0.40 per eV per atom."]}, "run_times": {"this_property": ["Our DFT code, r²SCAN+rVV10 single point with density of states (6 atoms, 256 k-points, 1,568-point k-mesh for the density of states): 24 s on 16 vCPUs (Intel Xeon)."]}}